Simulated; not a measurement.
{"formula": "Sr2Mg2Ga", "space_group": "C2/c", "property": "orbital make-up of the electronic states", "method": {"name": "r²SCAN, with Löwdin's projections of the states", "program": "our DFT code", "known_error": "In our tests on 61 crystals, our DFT code and VASP agreed within 0.05 eV on a centre and 1 point on a share nine times in ten, but another choice of orbitals often changes a share by 10 to 60% of itself, and typically moves a centre by 0.1 eV, or by 0.3 for an early metal's d and 0.7 for a metal's p."}, "notes": ["Our DFT code projects the states on free atoms' orbitals, made orthogonal by Löwdin's method, and our own script averages over energy, so counts and shares are approximate.", "A shell's centre is the mean energy of the middle 80% of its filled states, over all its element's atoms, and its marks are the means around their 10% and 90% points. Its count includes its share of the bonds, so a formally empty shell has one too.", "Energies are from the Fermi level, and states are counted down to −17 eV. A shell may have gaps between its marks, so its centre is a mean and needn't be a level. Weight in a distant band can pull a mark far out, and the centre too.", "Densities of states are of both spins, and are converged to about 5%, except beside narrow peaks and in dips. Those at the Fermi level are averaged over about 0.1 eV, so beside a steep edge they take in its tail.", "The rest of the states lies in shells that aren't named, such as most elements' outer s, or in no orbital, as between the atoms. Most metals' empty p shells aren't projected on, so their neighbours' counts and shares take in part of that weight.", "The empty d shell of Sr is projected on for the shares, and not for the counts.", "The d shell of Sr is wide enough to take in part of the neighbours' states, so its weight at the Fermi level can be too high."], "structure": {"cell": {"a": 11.448, "b": 7.233, "c": 7.972, "beta": 110.19}, "sites": [["Sr", "8f", 0.1678, 0.0795, 0.141], ["Mg", "8f", 0.085, 0.3761, 0.4508], ["Ga", "4e", 0, 0.7113, 0.25]], "relaxed_in": "r²SCAN", "starting_structure": "a calculated one from the Alexandria database"}, "values": {"filled_shells": {"Ga 4s": {"electrons_per_atom": 1.7, "centre_eV": -5.86, "lower_mark_eV": -6.8, "upper_mark_eV": -2.6}, "Ga 4p": {"electrons_per_atom": 3.7, "centre_eV": -1.52, "lower_mark_eV": -3.4, "upper_mark_eV": -0.4}}, "states_at_the_fermi_level_per_eV_per_atom": 0.57, "mean_states_per_eV_per_atom_in_ranges_from_the_fermi_level": {"−1.5 to 0 eV": 0.6, "−0.3 to 0 eV": 0.54, "0 to 0.3 eV": 0.51, "0 to 1.5 eV": 0.64}, "shares_at_the_fermi_level_percent": {"Sr 4d": 53, "Ga 4p": 20, "Ga 4s": 1, "the rest": 26}, "states_at_the_fermi_level_per_eV_per_atom_of_its_element": {"Sr 4d": 0.75, "Ga 4s": 0.023, "Ga 4p": 0.57}}, "ground_state": {"method": "r²SCAN", "program": "our DFT code", "energy_above_hull_meV_per_atom": 64, "magnetic_order": "none"}, "notes_on_the_results": {"notes": ["Within 1.5 eV of the Fermi level the density of states, per eV and atom and averaged over about 0.1 eV, is highest (0.90) at +1.15 eV. Within 1.5 eV of the Fermi level it is lowest (0.41) at −1.35 eV."]}, "run_times": {"this_property": ["Our DFT code, r²SCAN single point with density of states, 2 runs (10 atoms, 180 k-points, 1,089-point k-mesh for the density of states): 36 to 41 s each on 16 vCPUs (AMD EPYC).", "Of these, the runs added for the analysis of the shells (methods run: r²SCAN) used 9.6 vCPU-minutes.", "Of these, the runs added for the analysis of the Fermi level (methods run: r²SCAN) used 11 vCPU-minutes.", "A calculation may also rest on runs that weren't added for it."]}}